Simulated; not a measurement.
{"material": "amorphous Ta₇₄Si₁₈Ge₈ oxide", "nominal_atomic_percent": {"Ge": 2.37, "O": 70.33, "Si": 5.34, "Ta": 21.96}, "how_its_cells_were_made": "The learned potential PET-MAD-S 1.6 cooled 6 melts of about 100 atoms (starting temperature 4100 to 4500 K) at 90 to 98 K/ps, with its pressure corrected to DFT's, to 45% of their starting temperature, and then to 300 K in a few ps. VASP, in r²SCAN+rVV10 without spin, then relaxed each glass's atoms and volume at 0 K. Springs kept the hot anions from pairing. So fast a quench leaves more disorder than a real glass has, and the composition may really crystallise or unmix.", "cell": "Number 6 of 6. One cell's values scatter about the glass's.", "atoms_in_the_cell": {"Ge": 2, "O": 69, "Si": 5, "Ta": 22}, "structure": {"method": "A learned potential's quench, last relaxed in r²SCAN+rVV10 by our DFT code.", "cubic_cell_side_angstrom": 11.183, "positions_angstrom": {"Ge": [[5.35, 6.32, 7.43], [5.39, 6.56, 3.22]], "O": [[5.07, 5.99, 0.19], [9.47, 4.82, 5.88], [4.53, 5.04, 3.1], [9.92, 2.29, 6.74], [1.0, 3.86, 6.37], [1.14, 0.92, 8.02], [7.0, 1.28, 8.6], [4.41, 10.34, 3.97], [1.62, 10.74, 10.75], [7.52, 8.91, 4.09], [4.78, 2.23, 7.54], [6.57, 8.97, 1.63], [10.75, 6.15, 10.63], [2.79, 7.25, 9.83], [0.21, 5.98, 4.41], [5.68, 3.93, 9.64], [2.15, 9.43, 4.99], [0.69, 0.68, 5.11], [3.35, 0.36, 6.08], [9.02, 8.25, 2.04], [8.52, 3.95, 3.41], [8.1, 6.51, 0.3], [5.62, 1.26, 5.13], [3.79, 3.18, 4.76], [8.32, 9.05, 6.81], [2.32, 6.29, 1.11], [7.03, 4.28, 0.85], [6.04, 6.48, 9.01], [9.89, 1.66, 2.11], [4.5, 8.97, 11.11], [1.42, 6.68, 6.92], [0.88, 1.97, 0.22], [6.75, 10.12, 10.49], [9.26, 10.46, 8.83], [6.64, 6.94, 6.4], [2.58, 9.36, 1.94], [7.08, 1.74, 2.3], [5.61, 10.04, 6.26], [10.17, 6.01, 2.0], [4.95, 7.72, 4.51], [10.27, 2.45, 9.43], [8.73, 1.31, 4.36], [11.09, 9.79, 6.71], [10.41, 9.46, 0.11], [10.87, 4.71, 8.21], [9.98, 6.94, 7.3], [2.47, 9.67, 7.77], [10.8, 3.01, 4.2], [4.42, 7.64, 2.17], [5.01, 4.77, 6.72], [7.05, 6.24, 2.9], [2.08, 1.99, 2.98], [2.16, 7.25, 3.58], [4.0, 7.39, 7.37], [0.46, 7.9, 1.46], [5.23, 11.16, 1.32], [0.35, 10.94, 2.4], [0.46, 8.33, 8.8], [3.76, 1.39, 9.95], [4.57, 2.51, 1.81], [9.19, 7.84, 9.6], [6.28, 1.67, 11.01], [7.16, 3.3, 5.75], [9.57, 3.94, 0.7], [8.87, 0.96, 11.13], [8.24, 4.93, 9.3], [8.39, 10.72, 2.41], [1.79, 4.5, 2.72], [1.68, 3.05, 9.16]], "Si": [[5.78, 1.51, 1.37], [8.47, 1.09, 2.79], [4.74, 11.13, 5.36], [5.7, 9.81, 0.56], [7.87, 9.22, 2.54]], "Ta": [[3.71, 7.21, 0.32], [0.24, 2.82, 7.81], [9.03, 3.1, 5.21], [9.88, 7.63, 0.44], [6.84, 8.68, 5.8], [10.03, 8.88, 7.93], [6.75, 5.44, 10.51], [9.74, 5.99, 9.07], [7.95, 0.16, 9.76], [0.38, 1.5, 3.47], [0.95, 6.22, 2.59], [3.4, 3.5, 2.99], [10.19, 2.35, 0.12], [5.32, 3.02, 5.95], [8.39, 5.08, 1.98], [0.89, 9.83, 1.06], [3.35, 8.76, 3.59], [0.06, 5.54, 6.19], [5.42, 2.18, 9.34], [2.27, 7.85, 8.13], [1.9, 1.3, 9.83], [1.65, 10.67, 6.3]]}}, "density": {"method": "The volume that VASP's r²SCAN+rVV10 gave after the learned potential's quench.", "known_error": "It was 4% from the measured density (root mean square) in 45 oxide glasses and dense films.", "g_per_cm3": 6.38}, "thermal_conductivity": {"method": "Calculated by the harmonic theory of Allen and Feldman, in r²SCAN+rVV10 without spin, by our plane-wave PAW DFT code. That relaxed the cell's atoms again at its volume, to 0.003 eV/Å, and found its force constants by perturbation theory, at 500 eV and Γ. They were interpolated to 4×4×4 wavevectors, with the long-ranged forces of the Born charges. A mode's diffusivity sums its couplings to the others by the heat flux, and we gave that sum's delta function a Gaussian's standard deviation of 1.2 meV, which is four spacings of the lower half of the modes. The modes have Bose–Einstein statistics, and the structure is frozen at every temperature. Anharmonicity, the long free paths of sound waves, any electrons' heat and a film's interfaces are left out.", "known_error": "It usually reads low, and it failed its check on films. For about 55 bulk oxide glasses at room temperature, it gave a median 0.8 of the measured value, and 0.65 to 1.1 for eight in ten. About a quarter of those were measured as diffusivities, which we multiplied by our own heat capacities. For 19 oxide and nitride films the median was 0.8 too, but that range was 0.5 to 1.6, and it predicted the changes between one laboratory's films no better than assuming none. In–Zn and In–Ga–Zn oxides read 0.45 to 0.75, and no oxide of Hf or Zr could be checked. Other temperatures are nearly unchecked, and the cold values can be much lower still, as Si₃N₄'s was at 100 K.", "at_300_k_w_per_m_k": 0.628, "along_x_y_and_z_at_300_k_w_per_m_k": [0.619, 0.641, 0.625], "by_temperature_w_per_m_k": {"100 K": 0.344, "150 K": 0.454, "200 K": 0.53, "250 K": 0.586, "300 K": 0.628, "400 K": 0.685, "500 K": 0.719, "600 K": 0.741}}, "dielectric_response": {"method": "Perturbation theory in r²SCAN+rVV10 by our DFT code, on a shifted 2×2×2 mesh, with the ions' part from the harmonic modes at Γ. One soft mode can dominate that part in a cell.", "known_error": "These weren't themselves checked against measurements. In 356 oxide cells both constants were a median 2% above those of a method in VASP, whose static constant erred by about 25% against measured oxides. That one was 1.6 to 1.8 times too high for five of nine films with much La or Zr, and only 0.4 to 0.6 of the four highest measured constants, those of Nb₂O₅, SrTa₂O₆, LaLuO₃ and a bismuth borate.", "electronic_dielectric_constant": 3.82, "static_dielectric_constant": 15.6, "mean_born_charges_e": {"Ge": 3.94, "O": -2.36, "Si": 3.89, "Ta": 6.14}}, "run_times": ["r²SCAN+rVV10 relaxation, perturbation theory with a field and Allen–Feldman sums in our DFT code (98 atoms): 598 s on 16 vCPUs (AMD EPYC)."]}